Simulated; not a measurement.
{"formula": "Sr7Mn4O13", "space_group": "P2_1/c", "property": "magnetic ordering temperature, exchange couplings and magnons", "method": {"name": "r²SCAN linear response, with a classical Monte Carlo", "program": "The DFT code and UppASD 6.0.2"}, "notes": ["The spins are turned slightly, with all the electrons free to relax, and the energy is mapped on E = −Σ J e·e over pairs of unit vectors, so a positive J favours parallel spins.", "The magnons are from linear spin-wave theory without anisotropy.", "The response leaves out the U with which the crystal was relaxed.", "The Curie–Weiss temperature is much rougher than an ordering temperature, and can have the wrong sign where couplings compete.", "A coupling's neighbours are the number of such pairs that an atom of its first site has, on average.", "With the same couplings, quantum spins S would have mean-field and Curie–Weiss temperatures (S + 1)/S times as large as these classical ones.", "An element's sites are numbered as they come in the structure.", "The remaining notes are on the crystal's structure and ground state.", "In our tests on oxides, the gap in r²SCAN with a U missed measured ones by 0.5 eV on average, and was about as often too wide as too narrow.", "r²SCAN+U can choose the wrong magnetic order, or give one to a crystal that really has none."], "values": {"neel_temperature_K": 176, "mean_field_temperature_K": 511, "curie_weiss_temperature_K": -534, "model_keeps_the_order": true, "magnon_bandwidth_meV": 75, "fastest_magnon_speed_km_per_s": 22, "slowest_magnon_speed_km_per_s": 6.2, "mean_spins_with_what_they_induce_μB": {"Mn1": 3.8, "Mn2": 3.83}, "chief_couplings": [{"pair": "Mn1–Mn2", "distance_Å": 2.53, "neighbours": 1, "spins": "opposed", "J_meV": -55.6}, {"pair": "Mn1–Mn2", "distance_Å": 3.54, "neighbours": 1, "spins": "opposed", "J_meV": -57.8}, {"pair": "Mn1–Mn2", "distance_Å": 5.76, "neighbours": 1, "spins": "opposed", "J_meV": -0.6}, {"pair": "Mn1–Mn1", "distance_Å": 3.76, "neighbours": 1, "spins": "opposed", "J_meV": -38.3}, {"pair": "Mn1–Mn1", "distance_Å": 5.31, "neighbours": 2, "spins": "parallel", "J_meV": -1.6}]}, "structure": {"cell": {"a": 6.864, "b": 9.801, "c": 10.085, "beta": 94.28}, "sites": [["Sr", "2a", 0, 0, 0], ["Sr", "4e", 0.1634, 0.1407, 0.3017], ["Sr", "4e", 0.336, 0.011, 0.6616], ["Sr", "4e", 0.4938, 0.1782, 0.0372], ["Mn", "4e", 0.0747, 0.6649, 0.9236], ["Mn", "4e", 0.2688, 0.6768, 0.7203], ["O", "2c", 0, 0, 0.5], ["O", "4e", 0.0046, 0.6064, 0.7275], ["O", "4e", 0.1608, 0.2461, 0.544], ["O", "4e", 0.1727, 0.6733, 0.3331], ["O", "4e", 0.3386, 0.5904, 0.9157], ["O", "4e", 0.3453, 0.5281, 0.6222], ["O", "4e", 0.4974, 0.2284, 0.2993]], "relaxed_in": "r²SCAN+U (U = 1.7 eV on Mn)", "starting_structure": "a calculated one from the Materials Project"}, "ground_state": {"method": "r²SCAN+U", "program": "dft", "energy_above_hull_meV_per_atom": 25, "magnetic_order": "antiferromagnetic"}, "notes_on_the_results": {"notes": ["In this calculation it is an insulator.", "All of one atom's couplings add up to: Mn1 +148, Mn2 +113 meV. In such a sum each counts as positive where it favours this order. The model fades them out between 7 and 14 Å, and each sum is of the faded ones, though the chief couplings are given whole. In the model, parallel spins lie 134 meV per spin above this order, with the structure held.", "In the model this order is stable against every small turn, so no spiral, canting or other order lies lower.", "The response is on a k-mesh of 36 points, with a smearing of 0.05 eV.", "For Cr, Mn, Fe and Ni, r²SCAN's couplings are usually too strong (judging by Alaei et al., arXiv:2504.15764). Classical spins order too low, which partly hides that in the temperature."]}, "run_times": {"this_property": ["r²SCAN single point (48 atoms, 24 k-points, spin-polarised, light settings): 92 s on 16 vCPUs (AMD EPYC).", "r²SCAN single point with exchange couplings (48 atoms, 36 k-points, spin-polarised): 6.7 min on 16 vCPUs (Intel Xeon).", "UppASD, classical Heisenberg Monte Carlo temperature scan with the model's ground state and spin waves (8 spins and 522 couplings per cell, supercells of some thousands of spins): 2.2 min on 2 vCPUs (AMD EPYC).", "Together these used 2.3 vCPU-hours."]}}